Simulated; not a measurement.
{"formula": "Ca3RhP2", "space_group": "Pnma", "property": "Bader charges", "method": {"name": "r²SCAN, with Bader's analysis of the density", "program": "our DFT code", "known_error": "In our tests on over 100 crystals, our DFT code's and VASP's mean charges of an element differed by 0.01 e in the median, and by about 0.3 e at most, in perchlorates, where our DFT code's match a calculation with all the electrons."}, "notes": ["Sites are numbered by element in the order of the structure's list, and are given only where an element's atoms differ by 0.05 e or more.", "A Bader charge is not an oxidation state: in a salt it's usually smaller, and in an alloy it also counts how the atoms share the space.", "Our own script averages the atoms' charges, and gives any maximum of the density on a bond between two like atoms of a non-metal or metalloid to those atoms.", "Electrons between the atoms, as in an electride, count as an atom's unless the density has a maximum there."], "structure": {"cell": {"a": 11.277, "b": 4.07, "c": 11.678}, "sites": [["Ca", "4c", 0.0608, 0.25, 0.1203], ["Ca", "4c", 0.2043, 0.25, 0.8038], ["Ca", "4c", 0.3797, 0.25, 0.0513], ["Rh", "4c", 0.1271, 0.25, 0.3604], ["P", "4c", 0.3046, 0.25, 0.483], ["P", "4c", 0.4747, 0.25, 0.8106]], "relaxed_in": "r²SCAN", "starting_structure": "a calculated one from the Alexandria database"}, "values": {"mean_charges_e": {"Ca": 1.37, "Rh": -0.89, "P": -1.61}, "charges_of_unlike_sites_e": {"P1": -1.81, "P2": -1.41}, "mean_basin_volumes_Å3": {"Ca": 14.6, "Rh": 24.5, "P": 32.8}}, "ground_state": {"method": "r²SCAN", "program": "our DFT code", "energy_above_hull_meV_per_atom": 65, "magnetic_order": "none"}, "run_times": {"this_property": ["Our DFT code, r²SCAN single point with Bader charges (24 atoms, 162 k-points): 34 s on 16 vCPUs (Intel Xeon)."]}}